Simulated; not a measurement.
{"formula": "AgZnGaS3", "space_group": "Cm", "property": "thermal expansion", "method": {"name": "the quasi-harmonic approximation to first order (Grüneisen's relation), by finite displacements in r²SCAN", "program": "The DFT code for the forces and stresses, with our own scripts for the phonons and their sums", "known_error": "In our test of r²SCAN on 31 insulators without moments, mostly simple and all bonded in three dimensions, the mean coefficient near 300 K was typically 9% from the measured one, and nine in ten were within 20%, while the seven whose axes were compared, all uniaxial, were typically 1 × 10⁻⁶/K off along an axis and 4 at worst, which a crystal that expands more may exceed."}, "notes": ["The phonons are frozen waves at 10 special wavevectors, in supercells of up to 24 atoms, with the crystal pulled and pushed by up to 0.8%.", "The modes and the stiffness are kept as at 0 K, so above 300 K a real crystal's coefficient usually rises further than these do.", "The full quasi-harmonic approximation, which lets the crystal soften as it swells and here, as a simplification, takes each frequency as a straight line in the strain, tends to overshoot in insulators.", "The listed modes are at the volume of 0 K, and their Grüneisen parameters are for pressure from all sides. A single mode's is less sure than a group's, above all at a low frequency.", "Left out are defects, melting and other changes of phase, and any anharmonicity beyond the modes' shift with strain.", "A mean coefficient is over the directions, and at one temperature unless a range is named. The bulk moduli are Reuss's bound. Those at 0 and 300 K are the static lattice's at those temperatures' volumes, so they have only the softening that comes from swelling. The modes are grouped by frequency, and their Grüneisen parameters are weighted by heat capacity. Those, the thermal pressures and any compliances are at the volume of 0 K with zero-point motion, and the mean coefficient is the thermal pressure over three times the modulus there.", "Wavevectors q are in the reciprocal axes of the conventional cell.", "The remaining notes are on the crystal's structure and ground state.", "r²SCAN puts Cu's and Ag's filled d levels too high, so such a compound's gap is typically 0.6 to 1.1 eV too narrow, and can close."], "values": {"mean_linear_expansion_at_300_K_1e-6_per_K": 7.5, "expansion_by_axis_at_300_K_1e-6_per_K": {"a": 7.9, "b": 5.8, "c": 10.1}, "principal_expansions_at_300_K_1e-6_per_K": [5.8, 6.3, 10.3], "mean_linear_expansion_by_temperature_1e-6_per_K": {"100 K": 2.9, "200 K": 6.3, "300 K": 7.5, "400 K": 7.9, "500 K": 8.2, "700 K": 8.4, "1000 K": 8.5, "1300 K": 8.6}, "mean_linear_expansion_from_300_to_1000_K_1e-6_per_K": 8.3, "fully_quasi_harmonic_expansion_at_300_K_1e-6_per_K": 7.7, "mean_gruneisen_parameter_at_300_K": 0.87, "mean_frequency_by_third_of_the_modes_cm-1": {"lowest": 68, "middle": 198, "highest": 331}, "gruneisen_parameter_by_third_of_the_modes": {"lowest": -0.1, "middle": 1.4, "highest": 1.4}, "part_of_mean_expansion_by_third_of_the_modes_1e-6_per_K": {"lowest": -0.3, "middle": 4.0, "highest": 3.7}, "thermal_pressure_at_300_K_MPa_per_K": 1.6, "zero_point_swelling_percent_of_volume": 0.51, "volume_at_300_K_Å3_per_atom": 21.05, "density_at_300_K_g_per_cm3": 4.46, "static_bulk_modulus_GPa": 71, "bulk_modulus_at_0_K_GPa": 70, "bulk_modulus_at_300_K_GPa": 69, "heat_capacity_at_constant_pressure_at_300_K_J_per_K_mol_atoms": 22.8, "specific_heat_at_300_K_J_per_g_K": 0.404, "calculated_wavevectors": [{"at": "q = (0, 0, 1/4)", "percent_of_zone": 6.2, "modes_as_cm-1_and_gruneisen_parameter": [[33, -1.4], [36, -0.2], [52, -1.1], [64, 1.4], [81, 0.8], [86, -0.5], [89, 1.0], [160, 1.4], [166, 1.3], [189, 1.45], [239, 1.84], [257, 1.48], [283, 1.85], [298, 1.72], [314, 1.5], [333, 1.26], [369, 1.18], [387, 1.15]]}, {"at": "q = (1/2, 0, −1/4)", "percent_of_zone": 6.2, "modes_as_cm-1_and_gruneisen_parameter": [[32, -1.6], [36, -0.2], [52, -0.9], [64, 1.4], [82, 0.8], [86, -0.5], [87, 1.2], [157, 1.3], [174, 1.18], [189, 1.45], [239, 1.77], [259, 1.49], [284, 1.84], [298, 1.72], [309, 1.47], [335, 1.32], [358, 1.31], [395, 1.08]]}, {"at": "q = (1, 0, −1/4)", "percent_of_zone": 6.2, "modes_as_cm-1_and_gruneisen_parameter": [[34, -2.0], [47, -0.1], [55, -1.1], [56, 0.1], [77, 0.2], [81, -0.6], [120, 1.2], [145, 1.5], [175, 1.31], [189, 1.47], [235, 1.89], [264, 1.48], [283, 1.84], [299, 1.72], [303, 1.52], [331, 1.35], [358, 1.24], [400, 1.05]]}, {"at": "q = (1/2, 0, 1/4)", "percent_of_zone": 6.2, "modes_as_cm-1_and_gruneisen_parameter": [[35, -1.7], [46, -0.3], [54, -1.3], [57, 0.4], [77, 0.0], [82, -0.5], [122, 1.2], [148, 1.3], [169, 1.5], [189, 1.48], [235, 1.95], [262, 1.5], [283, 1.85], [299, 1.72], [309, 1.53], [329, 1.28], [362, 1.19], [397, 1.07]]}, {"at": "q = (1/4, 1/4, 1/4)", "percent_of_zone": 12.5, "modes_as_cm-1_and_gruneisen_parameter": [[41, -1.1], [53, 0.6], [55, 0.0], [80, 0.1], [89, 0.2], [106, 0.4], [135, 1.0], [159, 1.2], [166, 1.3], [224, 1.63], [239, 1.78], [257, 1.63], [298, 1.59], [306, 1.61], [318, 1.52], [330, 1.44], [355, 1.24], [385, 1.14]]}, {"at": "q = (1/4, 1/4, −1/4)", "percent_of_zone": 12.5, "modes_as_cm-1_and_gruneisen_parameter": [[37, -1.3], [42, -0.3], [54, -0.1], [75, 0.3], [86, 0.6], [111, 0.5], [131, 0.8], [162, 1.3], [169, 1.2], [227, 1.54], [241, 1.74], [252, 1.62], [294, 1.59], [303, 1.65], [322, 1.5], [334, 1.38], [356, 1.29], [380, 1.18]]}, {"at": "q = (3/4, 1/4, −1/4)", "percent_of_zone": 12.5, "modes_as_cm-1_and_gruneisen_parameter": [[41, -1.0], [52, -0.4], [56, 1.1], [83, 0.2], [85, 0.1], [110, 0.5], [131, 0.9], [158, 1.2], [171, 1.22], [226, 1.53], [240, 1.83], [257, 1.59], [293, 1.6], [305, 1.61], [321, 1.49], [329, 1.48], [354, 1.31], [386, 1.11]]}, {"at": "q = (3/4, 1/4, 1/4)", "percent_of_zone": 12.5, "modes_as_cm-1_and_gruneisen_parameter": [[45, -0.3], [51, 0.1], [59, 0.1], [80, -0.4], [94, 0.1], [104, 0.6], [145, 1.1], [149, 1.1], [167, 1.3], [224, 1.62], [238, 1.84], [260, 1.58], [299, 1.58], [305, 1.6], [317, 1.56], [327, 1.47], [354, 1.25], [388, 1.1]]}, {"at": "q = (1/2, 1/2, −1/4)", "percent_of_zone": 12.5, "modes_as_cm-1_and_gruneisen_parameter": [[48, -1.1], [50, -0.2], [57, 0.8], [85, 0.0], [95, 0.2], [104, 0.0], [149, 0.8], [173, 1.15], [185, 1.02], [239, 1.86], [256, 1.67], [259, 1.5], [292, 1.49], [307, 1.78], [323, 1.54], [331, 1.43], [351, 1.32], [378, 1.18]]}, {"at": "q = (0, 1/2, 1/4)", "percent_of_zone": 12.5, "modes_as_cm-1_and_gruneisen_parameter": [[47, -1.1], [53, 0.1], [56, 0.5], [85, 0.0], [94, 0.2], [104, 0.0], [149, 0.8], [173, 1.12], [185, 1.04], [239, 1.87], [256, 1.66], [259, 1.5], [292, 1.5], [307, 1.78], [323, 1.53], [331, 1.44], [351, 1.33], [378, 1.18]]}]}, "structure": {"cell": {"a": 12.933, "b": 3.798, "c": 5.666, "beta": 115.86}, "sites": [["Ag", "2a", 0, 0, 0], ["Zn", "2a", 0.3326, 0, 0.3155], ["Ga", "2a", 0.6638, 0, 0.6643], ["S", "2a", 0.1777, 0, 0.4378], ["S", "2a", 0.4986, 0, 0.6981], ["S", "2a", 0.8182, 0, 0.0662]], "relaxed_in": "r²SCAN", "starting_structure": "a calculated one, made by putting other elements into a structure from the Materials Project or the Crystallography Open Database and relaxing it with the learned potential PET-OMat"}, "ground_state": {"method": "r²SCAN", "program": "dft", "energy_above_hull_meV_per_atom": 22, "magnetic_order": "none"}, "notes_on_the_results": {"notes": ["As a check, a set that samples the zone more coarsely (6 special wavevectors, in supercells of up to 24 atoms) gives a mean coefficient of 7.3 × 10⁻⁶/K and a mean Grüneisen parameter of 0.85, both at 300 K. In one direction the two sets' coefficients differ by up to 0.4 × 10⁻⁶/K. Both sets were chosen by the learned potentials PET-OMAD and PET-MAD, which give 7.4 and 7.0 × 10⁻⁶/K for the mean coefficient at 300 K, on structures that the potentials relaxed and DFT didn't.", "In the coarser set of wavevectors, the Grüneisen parameters of the groups of modes differ by up to 0.08, and their mean frequencies by up to 2%.", "Modes with a negative Grüneisen parameter cancel 11% of what the rest adds to the mean coefficient. In the coarser set that share is 14%.", "In so low a symmetry the expansion's principal directions needn't be the cell's axes. That of the lowest coefficient lies at 90° to a, 0° to b and 90° to c, and that of the highest at 51° to a, 90° to b and 13° to c. At the rate that holds at 300 K, β changes by +0.17° for each 1000 K.", "In DFT the crystal has no imaginary mode at the wavevectors that were calculated for these numbers, near the volume that zero-point motion gives it. It is stable throughout the zone in the learned potentials PET-OMAD, PET-MAD and PET-OMat, on structures that the potentials relaxed and DFT didn't.", "A separate calculation of its harmonic spectrum, by frozen waves, found no imaginary mode at its own wavevectors."]}, "run_times": {"this_property": ["The learned potential PET-OMAD, relaxation, and quasi-harmonic phonons in supercells (6-atom unit cell): 2.9 min on 4 vCPUs (AMD EPYC).", "The learned potential PET-MAD, relaxation, and quasi-harmonic phonons in supercells (6-atom unit cell): 3.2 min on 4 vCPUs (AMD EPYC).", "The learned potential PET-OMat, relaxation, and quasi-harmonic phonons in supercells (6-atom unit cell): 3.1 min on 4 vCPUs (AMD EPYC).", "r²SCAN single point, 436 runs: from 9 s (6 atoms, 200 k-points) to 99 s (12 atoms, 100 k-points, 525 eV cutoff) on 4 vCPUs (Intel Xeon), summing to 6.2 h.", "r²SCAN single point, 1632 runs: from 7 s (12 atoms, 108 k-points) to 80 s (24 atoms, 60 k-points, 525 eV cutoff) on 16 vCPUs, summing to 15 h.", "Together these used 259 vCPU-hours."]}}